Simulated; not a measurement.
{"formula": "BaTaO2N", "space_group": "P4mm", "property": "band gap", "method": {"name": "HSE06, without phonons or spin–orbit coupling, but for the values that name the coupling", "program": "dft", "known_error": "In our tests on 25 oxides of early transition metals to which it gave 2 to 4 eV, HSE06 missed the measured gap, mostly an edge of absorption, by 0.4 eV on average, and was usually too wide."}, "notes": ["The change that spin–orbit coupling makes to the gap is from HSE06 made self-consistent with it."], "structure": {"cell": {"a": 4.056, "c": 4.333}, "sites": [["Ba", "1a", 0, 0, 0], ["Ta", "1b", 0.5, 0.5, 0.4823], ["O", "2c", 0.5, 0, 0.5399], ["N", "1b", 0.5, 0.5, 0.057]], "relaxed_in": "r²SCAN", "starting_structure": "a calculated one from the Open Quantum Materials Database"}, "values": {"band_gap_eV": 2.6, "gap_type": "indirect", "valence_top_at": "A", "conduction_bottom_at": "Γ", "least_direct_gap_eV": 2.77, "least_direct_gap_at": "Γ", "band_gap_with_spin_orbit_eV": 2.58, "least_direct_gap_with_spin_orbit_eV": 2.74}, "measured": ["Measured on BaTaO2N (cubic perovskite, Pm-3m): band gap 1.8 eV (powder, diffuse reflectance).", "Measured on BaTaO2N (perovskite, Pm-3m): optical gap 1.9 eV (powder, from absorption onset wavelength, diffuse reflectance)."], "ground_state": {"method": "r²SCAN", "program": "dft", "energy_above_hull_meV_per_atom": 48, "band_gap_eV": 1.78, "band_gap_with_spin_orbit_eV": 1.75, "magnetic_order": "none"}, "notes_on_the_results": {"notes": ["The remaining notes are on the crystal's structure and ground state.", "The crystal lies 48 meV per atom above another structure of this formula, one from our own calculations in space group P3_121."]}, "run_times": {"this_property": ["HSE06 single point with band energies, 2 runs (5 atoms, bands at 1 k-point): 6 s (54 k-points) and 10 s (128 k-points) on 16 vCPUs (AMD EPYC).", "HSE06+SOC single point with band energies (5 atoms, 54 k-points, bands at 1 k-point): 18 s on 16 vCPUs (AMD EPYC).", "Together these used 9.1 vCPU-minutes."]}}